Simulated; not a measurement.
{"formula": "Zr2Pd9Au", "space_group": "P4/mmm", "property": "Bader charges", "method": {"name": "r²SCAN, with Bader's analysis of the density", "program": "our DFT code", "known_error": "In our tests on over 100 crystals, our DFT code's and VASP's mean charges of an element differed by 0.01 e in the median, and by about 0.3 e at most, in perchlorates, where our DFT code's match a calculation with all the electrons."}, "notes": ["Sites are numbered by element in the order of the structure's list, and are given only where an element's atoms differ by 0.05 e or more.", "A Bader charge is not an oxidation state: in a salt it's usually smaller, and in an alloy it also counts how the atoms share the space.", "Our own script averages the atoms' charges, and gives any maximum of the density on a bond between two like atoms of a non-metal or metalloid to those atoms.", "Electrons between the atoms, as in an electride, count as an atom's unless the density has a maximum there.", "The values leave out spin–orbit coupling."], "values": {"mean_charges_e": {"Zr": 1.82, "Pd": -0.38, "Au": -0.23}, "charges_of_unlike_sites_e": {"Pd1": -0.01, "Pd2": -0.55, "Pd3": -0.53, "Pd4": -0.31}, "mean_basin_volumes_Å3": {"Zr": 12.3, "Pd": 16.4, "Au": 18.1}}, "structure": {"cell": {"a": 3.989, "c": 11.986}, "sites": [["Zr", "2g", 0, 0, 0.3286], ["Pd", "1c", 0.5, 0.5, 0], ["Pd", "2e", 0, 0.5, 0.5], ["Pd", "2h", 0.5, 0.5, 0.3358], ["Pd", "4i", 0, 0.5, 0.1711], ["Au", "1a", 0, 0, 0]], "relaxed_in": "r²SCAN", "starting_structure": "a calculated one from the Alexandria database"}, "ground_state": {"method": "r²SCAN", "program": "our DFT code", "energy_above_hull_meV_per_atom": 0, "magnetic_order": "none"}, "run_times": {"this_property": ["Our DFT code, r²SCAN single point with Bader charges (12 atoms, 486 k-points): 38 s on 4 vCPUs (AMD EPYC)."]}}